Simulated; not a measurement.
{"formula": "Ti3FeCu2Al3", "space_group": "P-62m", "property": "Mössbauer parameters", "of": {"nucleus": "57Fe"}, "method": {"name": "r²SCAN", "program": "dft", "known_error": "In our tests its isomer shifts missed 37 measured ones by 0.07 mm/s on average, and its splittings were typically a quarter off, but far more in FeSi, FeP and FeSe and where d orbitals are nearly degenerate."}, "notes": ["The parameters are for atoms at rest. Velocities are for the γ ray of 14.41 keV. The splitting has the sign of eQVzz, for the excited level's tabulated quadrupole moment Q of +160 mb (Stone, IAEA, INDC(NDS)-0833, 2021).", "The isomer shift is against α-iron, at room temperature, from the density at the nucleus by a straight line that is fitted to the measured shifts of 37 sites.", "The remaining notes are on the crystal's structure and ground state.", "r²SCAN puts the magnetic metals Cr, Fe and Co too low in energy beside many of their compounds, so one that has been made can seem unstable, most of all where that element is among its competing phases."], "values": {"sites": {"Fe": {"isomer_shift_mm_per_s": -0.51, "quadrupole_splitting_mm_per_s": 0.82, "Vzz_1e21_V_per_m2": 4.93, "asymmetry": 0, "Vzz_axis": "along c"}}}, "structure": {"cell": {"a": 7.155, "c": 2.923}, "sites": [["Ti", "3f", 0.2635, 0, 0], ["Fe", "1b", 0, 0, 0.5], ["Cu", "2c", "1/3", "2/3", 0], ["Al", "3g", 0.6097, 0, 0.5]], "relaxed_in": "r²SCAN", "starting_structure": "a calculated one from the Alexandria database"}, "ground_state": {"method": "r²SCAN", "program": "dft", "energy_above_hull_meV_per_atom": 104, "magnetic_order": "none"}, "notes_on_the_results": {"notes": ["By Löwdin's projections, Fe's d orbitals hold 6.98 electrons, and dxy + dx²−y² − (dxz + dyz)/2 − dz² is +0.07, with z along the axis of Vzz. These counts move charge from anions to cations, so they compare only between sites with like neighbours, and to about 0.03 electron. A positive imbalance makes Vzz more positive, but uneven p orbitals, which aren't counted, often outweigh it."]}, "run_times": {"this_property": ["r²SCAN single point with electric field gradients (9 atoms, 4,032 k-points): 24 s on 16 vCPUs (AMD EPYC).", "r²SCAN single point with electric field gradients (9 atoms, 1,782 k-points): 38 s on 4 vCPUs (AMD EPYC).", "r²SCAN single point (9 atoms, 833 k-points): 37 s on 4 vCPUs (Intel Xeon).", "Together these used 11 vCPU-minutes."]}}